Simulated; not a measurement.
{"formula": "Ba3CaY3Te8", "space_group": "R-3m", "property": "electric field gradients and quadrupole couplings", "method": {"name": "r²SCAN+rVV10", "program": "dft", "known_error": "In our tests on 74 crystals, 83 quadrupole couplings of various elements lay typically 10% from the measured ones, and within 25% four times in five, though small ones can be far off."}, "notes": ["The gradients are for atoms at rest. Vzz is the tensor's principal value of largest size. A coupling is the size of eQVzz/h, for the isotope's tabulated quadrupole moment Q (Stone, IAEA, INDC(NDS)-0833, 2021). A site's number counts its element's sites in the structure's order.", "Spin–orbit coupling is left out, which can move the gradients at and beside Te. In our tests it moved some heavy elements' by next to nothing, and Bi's in Bi₂Se₃ by over half."], "caution": "Some of these results are doubtful; see the notes after them.", "values": {"sites": {"Ba": {"Vzz_1e21_V_per_m2": 3.66, "asymmetry": 0.95, "Vzz_axis": "at 31° to its shortest bond (to Te)", "isotope": "137Ba", "quadrupole_coupling_size_MHz": 20.9, "highest_NQR_line_MHz": 11.9}, "Ca": {"Vzz_1e21_V_per_m2": 0.19, "asymmetry": 0.0, "isotope": "43Ca", "quadrupole_coupling_size_MHz": 0.188, "highest_NQR_line_MHz": 0.04}, "Y": {"Vzz_1e21_V_per_m2": 2.49, "asymmetry": 0.28}, "Te1": {"Vzz_1e21_V_per_m2": -0.03}, "Te2": {"Vzz_1e21_V_per_m2": -6.95, "asymmetry": 0.04}}}, "structure": {"cell": {"a": 9.013, "c": 23.566}, "sites": [["Ba", "9d", 0.5, 0, 0.5], ["Ca", "3a", 0, 0, 0], ["Y", "9e", 0.5, 0, 0], ["Te", "6c", 0, 0, 0.2609], ["Te", "18h", 0.1609, 0.8391, 0.5931]], "relaxed_in": "r²SCAN+rVV10", "starting_structure": "a calculated one from the Alexandria database"}, "ground_state": {"method": "r²SCAN+rVV10", "program": "dft", "energy_above_hull_meV_per_atom": 50, "magnetic_order": "none"}, "notes_on_the_results": {"notes": ["At Ca, Y, Te1 and Te2, a coarser mesh of k-points may change the gradient by up to a quarter, or by 0.04 × 10²¹ V/m² where it is small.", "At Te1 the asymmetry comes out as 0.00. Only Vzz is given as a value, and it shows only that the gradient is near zero, since in a metal so small a one may be mostly the k-mesh's noise.", "Where the asymmetry is near 1, Vzz's sign and axis say little.", "The remaining notes are on the crystal's structure and ground state.", "The ground state's Fermi level lies about 0.5 eV above a gap of about 1.0 eV, with 1 electron between them for every 15 atoms."]}, "run_times": {"this_property": ["r²SCAN+rVV10 single point with electric field gradients, 2 runs (15 atoms): 18 s (7×7×7 k-mesh) and 20 s (196 k-points) on 16 vCPUs."]}}